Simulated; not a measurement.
{"formula": "Sc2Ag", "space_group": "I4/mmm", "property": "Bader charges", "method": {"name": "r²SCAN, with Bader's analysis of the density", "program": "our DFT code", "known_error": "In our tests on over 100 crystals, our DFT code's and VASP's mean charges of an element differed by 0.01 e in the median, and by about 0.3 e at most, in perchlorates, where our DFT code's match a calculation with all the electrons."}, "notes": ["A Bader charge is not an oxidation state: in a salt it's usually smaller, and in an alloy it also counts how the atoms share the space.", "Our own script averages the atoms' charges, and gives any maximum of the density on a bond between two like atoms of a non-metal or metalloid to those atoms.", "Electrons between the atoms, as in an electride, count as an atom's unless the density has a maximum there.", "The remaining notes are on the crystal's structure and ground state.", "r²SCAN can give a metal moments that are too large, or that the real one lacks, and can choose the wrong order."], "caution": "Some of these results are doubtful; see the notes after them.", "values": {"mean_charges_e": {"Sc": null, "Ag": -1.84}, "mean_basin_volumes_Å3": {"Sc": 16.1, "Ag": 30.5}, "electrons_outside_the_atoms_per_formula_unit": null}, "structure": {"cell": {"a": 3.419, "c": 11.081}, "sites": [["Sc", "4e", 0, 0, 0.3467], ["Ag", "2a", 0, 0, 0]], "relaxed_in": "r²SCAN", "starting_structure": "a calculated one from the Alexandria database"}, "ground_state": {"method": "r²SCAN", "program": "our DFT code", "energy_above_hull_meV_per_atom": 38, "magnetic_order": "ferromagnetic", "kind_of_order_is_decided_in_this_method": false}, "notes_on_the_results": {"notes": ["The density has maxima away from the nuclei, whose 0.23 electrons per formula unit belong to no atom.", "Some are so faint that a small change of the density could remove them. Sc has +1.04 e with them and about +0.92 without, so its charge is not settled.", "The basins leave out 3% of the cell, where the density is under 0.001 electrons per bohr³ or belongs to no atom.", "The remaining notes are on the crystal's structure and ground state.", "The crystal lies 38 meV per atom above another structure of this formula, one from Alexandria in space group Fd-3m.", "The magnetic order is undecided, since the lowest states are too close to rank with confidence."]}, "run_times": {"this_property": ["Our DFT code, r²SCAN single point with Bader charges (3 atoms, 3,200 k-points, spin-polarised): 65 s on 4 vCPUs (Intel Xeon)."]}}